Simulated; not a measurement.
{"formula": "CrMnAlC", "space_group": "P-3m1", "property": "Bader charges", "method": {"name": "r²SCAN, with Bader's analysis of the density", "program": "our DFT code", "known_error": "In our tests on over 100 crystals, our DFT code's and VASP's mean charges of an element differed by 0.01 e in the median, and by about 0.3 e at most, in perchlorates, where our DFT code's match a calculation with all the electrons."}, "notes": ["Sites are numbered by element in the order of the structure's list, and are given only where an element's atoms differ by 0.05 e or more.", "A Bader charge is not an oxidation state: in a salt it's usually smaller, and in an alloy it also counts how the atoms share the space.", "Our own script averages the atoms' charges, and gives any maximum of the density on a bond between two like atoms of a non-metal or metalloid to those atoms.", "Electrons between the atoms, as in an electride, count as an atom's unless the density has a maximum there.", "The remaining notes are on the crystal's structure and ground state.", "r²SCAN puts the magnetic metals Cr, Fe and Co too low in energy beside many of their compounds, so one that has been made can seem unstable, most of all where that element is among its competing phases.", "r²SCAN can give a metal moments that are too large, or that the real one lacks, and can choose the wrong order."], "caution": "The crystal's structure or ground state is in some doubt; see the notes after the results.", "structure": {"cell": {"a": 2.84, "c": 12.664}, "sites": [["Cr", "2d", "1/3", "2/3", 0.0844], ["Mn", "2d", "1/3", "2/3", 0.4134], ["Al", "2d", "1/3", "2/3", 0.7539], ["C", "1a", 0, 0, 0], ["C", "1b", 0, 0, 0.5]], "relaxed_in": "r²SCAN", "starting_structure": "a calculated one, made by putting other elements into a structure from the Materials Project or the Crystallography Open Database and relaxing it with the learned potential PET-OMat"}, "values": {"mean_charges_e": {"Cr": 0.39, "Mn": 0.51, "Al": 0.52, "C": -1.42}, "charges_of_unlike_sites_e": {"C1": -1.5, "C2": -1.33}, "mean_basin_volumes_Å3": {"Cr": 11.6, "Mn": 11.1, "Al": 12.4, "C": 9.1}}, "ground_state": {"method": "r²SCAN", "program": "our DFT code", "energy_above_hull_meV_per_atom": 16, "magnetic_order": "ferromagnetic", "kind_of_order_is_decided_in_this_method": false}, "notes_on_the_results": {"notes": ["The remaining notes are on the crystal's structure and ground state.", "The magnetic order is undecided, since the lowest states are too close to rank with confidence."]}, "run_times": {"this_property": ["Our DFT code, r²SCAN single point with Bader charges (8 atoms, 1,296 k-points, spin-polarised): 41 s on 16 vCPUs (AMD EPYC)."]}}